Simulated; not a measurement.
{"formula": "Nb5Ir4Zn", "space_group": "P4/mmm", "property": "orbital make-up of the electronic states", "method": {"name": "r²SCAN, with Löwdin's projections of the states", "program": "our DFT code", "known_error": "In our tests on 61 crystals, our DFT code and VASP agreed within 0.05 eV on a centre and 1 point on a share nine times in ten, but another choice of orbitals often changes a share by 10 to 60% of itself, and typically moves a centre by 0.1 eV, or by 0.3 for an early metal's d and 0.7 for a metal's p."}, "notes": ["Our DFT code projects the states on free atoms' orbitals, made orthogonal by Löwdin's method, and our own script averages over energy, so counts and shares are approximate.", "A shell's centre is the mean energy of the middle 80% of its filled states, over all its element's atoms, and its marks are the means around their 10% and 90% points. Its count includes its share of the bonds, so a formally empty shell has one too.", "In our tests against measurement (in arXiv:1505.05245 and arXiv:2007.11150), r²SCAN put the d states of Zn and Cd 1.6 to 3.2 eV too high.", "Energies are from the Fermi level, and states are counted down to −12 eV, or −17 for Nb 4d and Zn 3d. A shell may have gaps between its marks, so its centre is a mean and needn't be a level. Weight in a distant band can pull a mark far out, and the centre too.", "Densities of states are of both spins, and are converged to about 5%, except beside narrow peaks and in dips. Those at the Fermi level are averaged over about 0.1 eV, so beside a steep edge they take in its tail.", "The rest of the states lies in shells that aren't named, such as most elements' outer s, or in no orbital, as between the atoms. Most metals' empty p shells aren't projected on, so their neighbours' counts and shares take in part of that weight.", "These states are calculated without spin–orbit coupling, which would split Ir 5d."], "structure": {"cell": {"a": 2.861, "c": 19.398}, "sites": [["Nb", "1a", 0, 0, 0], ["Nb", "2g", 0, 0, 0.1997], ["Nb", "2g", 0, 0, 0.3976], ["Ir", "2h", 0.5, 0.5, 0.0991], ["Ir", "2h", 0.5, 0.5, 0.2992], ["Zn", "1d", 0.5, 0.5, 0.5]], "relaxed_in": "r²SCAN", "starting_structure": "a calculated one from the Alexandria database"}, "values": {"filled_shells": {"Nb 4d": {"electrons_per_atom": 4.3, "centre_eV": -2.53, "lower_mark_eV": -5.4, "upper_mark_eV": -0.4}, "Ir 5d": {"electrons_per_atom": 7.9, "centre_eV": -3.24, "lower_mark_eV": -5.2, "upper_mark_eV": -1.1}, "Zn 3d": {"electrons_per_atom": 9.9, "centre_eV": -7.15, "lower_mark_eV": -7.4, "upper_mark_eV": -6.8}}, "states_at_the_fermi_level_per_eV_per_atom": 0.79, "mean_states_per_eV_per_atom_in_ranges_from_the_fermi_level": {"−1.5 to 0 eV": 0.98, "−0.3 to 0 eV": 0.76, "0 to 0.3 eV": 0.75, "0 to 1.5 eV": 0.51}, "shares_at_the_fermi_level_percent": {"Nb 4d": 63, "Ir 5d": 22, "the rest": 14}, "states_at_the_fermi_level_per_eV_per_atom_of_its_element": {"Nb 4d": 1.0, "Ir 5d": 0.43, "Zn 3d": 0.021}}, "ground_state": {"method": "r²SCAN", "program": "our DFT code", "energy_above_hull_meV_per_atom": 61, "magnetic_order": "none"}, "notes_on_the_results": {"notes": ["Within 1.5 eV of the Fermi level the density of states, per eV and atom and averaged over about 0.1 eV, is highest (1.20) at −0.70 eV. Within 1.5 eV of the Fermi level it is lowest (0.36) at +1.20 eV."]}, "run_times": {"this_property": ["Our DFT code, r²SCAN single point with density of states (10 atoms, 432 k-points, 2,116-point k-mesh for the density of states): 22 s on 16 vCPUs (AMD EPYC)."]}}